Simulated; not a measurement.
{"series": "Hf adatoms at a close-packed step of metals' bcc (110) faces", "what_changes": "the substrate's metal", "about": "These values are gathered from the members' own records, and the series may have further members that aren't given here. A pair of members is compared in the methods that have both. The methods disagree on it if two put it in opposite orders, each by more than any stated margin, and it's otherwise too close to tell if one is within that margin. Signs are counted likewise. A percentage is null where the mean size is within the margin. Agreement between methods doesn't show that they're right.", "quantities": [{"quantity": "barrier for hopping along the step's foot, in eV", "methods_and_checks": ["Plane-wave PAW in the DFT code. Sites and paths were searched on a learned potential that was corrected to each member's first method, and were converged in every semilocal one, while any hybrid's values are single points. The steps lie only four to six rows apart, and wider terraces weren't tried. That, the slab's thinness and its k-mesh can each move a small value by a large part of itself. A barrier for hopping is the highest saddle on the lowest route that was found from the adatom's lowest site to a copy of it, less that site's energy. Against 5 measured barriers along steps, r²SCAN+rVV10's median error is 35% (0.27 eV), and against 10 measured Ehrlich–Schwoebel barriers it is 0.15 eV (120% of their mean size), with 0.68 eV the worst. PBEsol's are 39% and 136%, and RPBE's 30% and 98%. Always guessing the median measured value would err by 18% and 0.05 eV (44%), so both miss our marks. It was noticed afterwards that one measured descent probably counts from a trap at the step's brink. Counted so, r²SCAN+rVV10's median error falls to 0.10 eV (85%), which still misses. Real steps have kinks, at which descent can be easier."], "members": [{"member": "V(110)", "note": "Its own record lists a doubt.", "PBEsol": 0.212, "RPBE": 0.246}, {"member": "Fe(110)", "RPBE": 0.204, "r²SCAN+rVV10": 0.261}, {"member": "Nb(110)", "note": "Its own record lists a doubt.", "PBEsol": 0.349, "r²SCAN+rVV10": 0.331, "RPBE": 0.327}, {"member": "Mo(110)", "note": "Its own record lists a doubt.", "r²SCAN+rVV10": 0.513, "PBEsol": 0.517, "RPBE": 0.496}, {"member": "Ta(110)", "note": "Its own record lists a doubt.", "PBEsol": 0.37, "r²SCAN+rVV10": 0.373, "RPBE": 0.367}, {"member": "W(110)", "note": "Its own record lists a doubt.", "r²SCAN+rVV10": 0.646, "PBEsol": 0.642, "RPBE": 0.612}]}, {"quantity": "Ehrlich–Schwoebel barrier, by a hop, in eV", "methods_and_checks": ["Plane-wave PAW in the DFT code. Sites and paths were searched on a learned potential that was corrected to each member's first method, and were converged in every semilocal one, while any hybrid's values are single points. The steps lie only four to six rows apart, and wider terraces weren't tried. That, the slab's thinness and its k-mesh can each move a small value by a large part of itself. An Ehrlich–Schwoebel barrier is the descent's saddle less that of the terrace's hop. Against 5 measured barriers along steps, r²SCAN+rVV10's median error is 35% (0.27 eV), and against 10 measured Ehrlich–Schwoebel barriers it is 0.15 eV (120% of their mean size), with 0.68 eV the worst. PBEsol's are 39% and 136%, and RPBE's 30% and 98%. Always guessing the median measured value would err by 18% and 0.05 eV (44%), so both miss our marks. It was noticed afterwards that one measured descent probably counts from a trap at the step's brink. Counted so, r²SCAN+rVV10's median error falls to 0.10 eV (85%), which still misses. Real steps have kinks, at which descent can be easier."], "members": [{"member": "V(110)", "note": "Its own record lists a doubt.", "RPBE": 1.441}, {"member": "Fe(110)", "RPBE": 1.407, "r²SCAN+rVV10": 1.742}, {"member": "Nb(110)", "note": "Its own record lists a doubt."}, {"member": "Mo(110)", "note": "Its own record lists a doubt.", "r²SCAN+rVV10": 1.567, "PBEsol": 1.445, "RPBE": 1.373}, {"member": "Ta(110)", "note": "Its own record lists a doubt."}, {"member": "W(110)", "note": "Its own record lists a doubt.", "r²SCAN+rVV10": 1.709, "PBEsol": 1.605, "RPBE": 1.499}]}, {"quantity": "Ehrlich–Schwoebel barrier, by exchange, in eV", "methods_and_checks": ["Plane-wave PAW in the DFT code. Sites and paths were searched on a learned potential that was corrected to each member's first method, and were converged in every semilocal one, while any hybrid's values are single points. The steps lie only four to six rows apart, and wider terraces weren't tried. That, the slab's thinness and its k-mesh can each move a small value by a large part of itself. An Ehrlich–Schwoebel barrier is the descent's saddle less that of the terrace's hop. Against 5 measured barriers along steps, r²SCAN+rVV10's median error is 35% (0.27 eV), and against 10 measured Ehrlich–Schwoebel barriers it is 0.15 eV (120% of their mean size), with 0.68 eV the worst. PBEsol's are 39% and 136%, and RPBE's 30% and 98%. Always guessing the median measured value would err by 18% and 0.05 eV (44%), so both miss our marks. It was noticed afterwards that one measured descent probably counts from a trap at the step's brink. Counted so, r²SCAN+rVV10's median error falls to 0.10 eV (85%), which still misses. Real steps have kinks, at which descent can be easier."], "members": [{"member": "V(110)", "note": "Its own record lists a doubt.", "RPBE": 0.353}, {"member": "Fe(110)", "RPBE": 0.501, "r²SCAN+rVV10": 0.625}, {"member": "Nb(110)", "note": "Its own record lists a doubt."}, {"member": "Mo(110)", "note": "Its own record lists a doubt.", "r²SCAN+rVV10": 0.991, "PBEsol": 0.895, "RPBE": 0.913}, {"member": "Ta(110)", "note": "Its own record lists a doubt."}, {"member": "W(110)", "note": "Its own record lists a doubt.", "r²SCAN+rVV10": 1.617, "PBEsol": 1.47, "RPBE": 1.47}]}, {"quantity": "energy at the step's foot, from the terrace, in eV", "methods_and_checks": ["Plane-wave PAW in the DFT code. Sites and paths were searched on a learned potential that was corrected to each member's first method, and were converged in every semilocal one, while any hybrid's values are single points. The steps lie only four to six rows apart, and wider terraces weren't tried. That, the slab's thinness and its k-mesh can each move a small value by a large part of itself. It is negative where the step's foot binds the adatom more strongly than the terrace does. It wasn't checked against measurements."], "members": [{"member": "V(110)", "note": "Its own record lists a doubt.", "RPBE": -0.909}, {"member": "Fe(110)", "RPBE": -0.709, "r²SCAN+rVV10": -0.68}, {"member": "Nb(110)", "note": "Its own record lists a doubt."}, {"member": "Mo(110)", "note": "Its own record lists a doubt.", "r²SCAN+rVV10": -1.068, "PBEsol": -1.072, "RPBE": -0.93}, {"member": "Ta(110)", "note": "Its own record lists a doubt."}, {"member": "W(110)", "note": "Its own record lists a doubt.", "r²SCAN+rVV10": -0.946, "PBEsol": -0.953, "RPBE": -0.8}]}, {"quantity": "adsorption energy at the step's foot, in eV", "methods_and_checks": ["Plane-wave PAW in the DFT code. Sites and paths were searched on a learned potential that was corrected to each member's first method, and were converged in every semilocal one, while any hybrid's values are single points. The steps lie only four to six rows apart, and wider terraces weren't tried. That, the slab's thinness and its k-mesh can each move a small value by a large part of itself. An adsorption energy is from the clean slab and the free atom, and is negative where the atom binds. Against 26 measured adsorption energies of metal atoms, nearly all on metals, r²SCAN+rVV10's median error is 26% (0.53 eV; always guessing the measured median gives 15%), and it binds too strongly in 21. That misses our mark of 10%."], "members": [{"member": "V(110)", "note": "Its own record lists a doubt.", "PBEsol": -7.302, "r²SCAN+rVV10": -6.582, "RPBE": -6.05}, {"member": "Fe(110)", "RPBE": -6.567, "r²SCAN+rVV10": -7.174}, {"member": "Nb(110)", "note": "Its own record lists a doubt.", "PBEsol": -7.101, "r²SCAN+rVV10": -6.662, "RPBE": -5.881}, {"member": "Mo(110)", "note": "Its own record lists a doubt.", "r²SCAN+rVV10": -7.275, "PBEsol": -7.7, "RPBE": -6.403}, {"member": "Ta(110)", "note": "Its own record lists a doubt.", "PBEsol": -7.384, "r²SCAN+rVV10": -7.054, "RPBE": -6.194}, {"member": "W(110)", "note": "Its own record lists a doubt.", "r²SCAN+rVV10": -7.593, "PBEsol": -7.967, "RPBE": -6.675}], "agreement": {"margin": 0.02, "all methods": {"on_each_member's_sign": {"agree": 6, "disagree": 0}, "on_each_pair's_order": {"agree": 13, "disagree": 2}}, "RPBE against r²SCAN+rVV10": {"on_each_member's_sign": {"agree": 6, "disagree": 0}, "on_each_pair's_order": {"agree": 13, "disagree": 2}, "mean_difference": 0.762, "mean_absolute_difference_as_percent_of_the_mean_size": 10.8, "mean_absolute_difference_in_changes_between_members_as_percent_of_their_mean_size": 40.0}, "PBEsol against r²SCAN+rVV10": {"on_each_member's_sign": {"agree": 5, "disagree": 0}, "on_each_pair's_order": {"agree": 9, "disagree": 1}, "mean_difference": -0.458, "mean_absolute_difference_as_percent_of_the_mean_size": 6.5, "mean_absolute_difference_in_changes_between_members_as_percent_of_their_mean_size": 32.1}}}]}